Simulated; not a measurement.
{"formula": "CsHgCl3", "space_group": "P3_2", "property": "orbital make-up of the electronic states", "method": {"name": "r²SCAN+rVV10, with Löwdin's projections of the states", "program": "our DFT code", "known_error": "In our tests on 61 crystals, our DFT code and VASP agreed within 0.05 eV on a centre and 1 point on a share nine times in ten, but another choice of orbitals often changes a share by 10 to 60% of itself, and typically moves a centre by 0.1 eV, or by 0.3 for an early metal's d and 0.7 for a metal's p."}, "notes": ["Our DFT code projects the states on free atoms' orbitals, made orthogonal by Löwdin's method, and our own script averages over energy, so counts and shares are approximate.", "A shell's centre is the mean energy of the middle 80% of its filled states, over all its element's atoms, and its marks are the means around their 10% and 90% points. Its count includes its share of the bonds, so a formally empty shell has one too.", "Energies are from the valence-band top, and states are counted down to −17 eV. A shell may have gaps between its marks, so its centre is a mean and needn't be a level. Weight in a distant band can pull a mark far out, and the centre too.", "The shares of the highest filled and the lowest empty state are means over any states that are degenerate with them. Those within 0.3 eV can differ, since a flatter band nearby can outweigh that state.", "The empty d shell of Cs isn't projected on, so the other atoms' shares take in part of that weight.", "These states are calculated without spin–orbit coupling, which would split Cs 5p and Hg 5d.", "The remaining notes are on the crystal's structure and ground state.", "The gap of a halide in r²SCAN+rVV10 is typically 25 to 35% too narrow, by our tests."], "caution": "Some of these results are doubtful; see the notes after them.", "values": {"filled_shells": {"Cs 5p": {"electrons_per_atom": 6.0, "centre_eV": -6.61, "lower_mark_eV": -6.7, "upper_mark_eV": -6.4}, "Hg 5d": {"electrons_per_atom": 9.9, "centre_eV": -5.64, "lower_mark_eV": -6.4, "upper_mark_eV": -3.8}, "Cl 3p": {"electrons_per_atom": 5.6, "centre_eV": -1.77, "lower_mark_eV": -4.4, "upper_mark_eV": -0.8}}, "shares_within_0.3_eV_of_the_valence_band_top_percent": {"Cl 3p": 77, "Hg 5d": 18, "the rest": 5}, "shares_within_0.3_eV_of_the_conduction_band_bottom_percent": {"Cl 3p": 35, "Hg 5d": 6, "the rest": 59}, "shares_of_the_highest_filled_state_percent": {"Cl 3p": 77, "Hg 5d": 19, "the rest": 5}, "shares_of_the_lowest_empty_state_percent": {"Cl 3p": 36, "Hg 5d": 7, "the rest": 57}}, "structure": {"cell": {"a": 13.122, "c": 9.302}, "sites": [["Cs", "3a", 0.1014, 0.2234, 0], ["Cs", "3a", 0.1073, 0.5573, 0.6495], ["Cs", "3a", 0.4371, 0.2155, 0.6407], ["Hg", "3a", 0.1098, 0.5563, 0.1511], ["Hg", "3a", 0.1119, 0.8885, 0.8198], ["Hg", "3a", 0.4463, 0.222, 0.1513], ["Cl", "3a", 0.1019, 0.0446, 0.6923], ["Cl", "3a", 0.1073, 0.3872, 0.318], ["Cl", "3a", 0.1229, 0.7586, 0.9961], ["Cl", "3a", 0.2657, 0.5729, 0.9962], ["Cl", "3a", 0.2842, 0.223, 0.3315], ["Cl", "3a", 0.2976, 0.0809, 0.9913], ["Cl", "3a", 0.4187, 0.3967, 0.9769], ["Cl", "3a", 0.469, 0.0613, 0.3054], ["Cl", "3a", 0.6127, 0.3863, 0.266]], "relaxed_in": "r²SCAN+rVV10", "starting_structure": "a calculated one from the Materials Project"}, "ground_state": {"method": "r²SCAN+rVV10", "program": "our DFT code", "energy_above_hull_meV_per_atom": 0, "magnetic_order": "none"}, "notes_on_the_results": {"notes": ["The highest energy at which Cs 5p holds most of the states is −6.53 eV, with no empty range between that and the next filled states.", "The rest of the states lies in shells that aren't named, such as most elements' outer s, or in no orbital, as between the atoms. At the conduction-band bottom it is so large that the named shells are a poor description. Most metals' empty p shells aren't projected on, so their neighbours' counts and shares take in part of that weight."]}, "run_times": {"this_property": ["Our DFT code, r²SCAN+rVV10 single point with density of states (45 atoms, 3×3×3 k-mesh, 150-point k-mesh for the density of states): 5.9 min on 16 vCPUs (AMD EPYC)."]}}